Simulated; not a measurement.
{"material": "amorphous Y₀.₈La₀.₂O₁.₅ on GaN", "family": "amorphous insulators on GaN and silicon carbide", "design": {"channel": "GaN", "host": "Y", "guest": "La", "share": 0.2, "nitrogen": 0}, "what": "one cell of amorphous Y₀.₈La₀.₂O₁.₅", "formula": "La8Y32O60", "method": "Quenched from the melt with the learned potential PET-MAD, which also gave the vibrations, and relaxed with its cell in r²SCAN (our DFT code). The gap with vibrations is from one snapshot, so its difference from the gap at rest is noisy. A gap is at Γ. It passes over one filled level for every 20 anions, and up to as many empty ones that are spread over fewer than ten atoms. The optical permittivity is from r²SCAN in VASP.", "check_against_measurements": {"summary": "Barriers for holes were compared with 18 photoemission values from three groups, mostly of simple oxides on GaN. A change of insulator within one group's values was 0.63 eV off, against 1.03 eV for predicting no change, but among the metal oxides alone it was hardly better than predicting no change. Barriers for electrons failed the same check (1.6 eV off, no better than no change), and oxynitrides, the interface's own dipole and the other properties are unchecked.", "properties": {"barrier for holes": {"bar": "missed, with an error in a change of 0.63 eV, where 0.5 was allowed and predicting no change gives 1.03", "least_change_taken_as_resolved": "0.65 eV"}}, "failed": {"barrier for electrons": "an error in a change of 1.63 eV, against a bar of 0.50 and 1.60 for predicting no change"}}, "known_limit": "Against 12 measured cases on GaN and SiC, ten of this method's conduction edges were within about 0.8 eV, as often high as low. MgO's was about 3 eV too low, and that of an oxide of Al and Ti 1.5 eV too high. So a change in the barrier for electrons between insulators was no better than predicting none.", "caveats": ["By our own rule, a cell is partly crystallised if its cations' strongest Bragg peak is over half a perfect crystal's. Glassy ones have 0.15 to 0.4 of it, and some lie between.", "The hybrid's gaps of these glasses can miss those of real films by about 2 eV either way. Silica's is 9.9 eV against a measured 8.9 (Afanas'ev and Stesmans, 2000), and MgO's barriers on GaN are 2.3 eV for holes and 0.1 for electrons, against a measured 1.2 and 2.8 (Supardan and colleagues, 2019)."], "quench_ps": 13.8, "partly_crystallised": true, "density_g_cm3": 5.139, "optical_permittivity_zz": 3.83, "gap_ev": {"r2scan": 3.854, "hse06": 4.822, "dielectric_dependent_pbe0": 5.651, "dielectric_dependent_pbe0_with_vibrations": 5.512}, "cations": {"La": {"anions_around": 6.25, "median_bond_angstrom": 2.475}, "Y": {"anions_around": 5.969, "median_bond_angstrom": 2.28}}, "largest_force_left_ev_angstrom": 0.052, "structure_from_learned_potential": {"lattice_angstrom": [[11.681, 0.0, 0.0], [0.0, 11.681, 0.0], [0.0, 0.0, 11.681]], "sites_fractional": [["Y", 0.8005, 0.5791, 0.2153], ["Y", 0.1301, 0.0692, 0.1402], ["O", 0.4131, 0.6773, 0.4683], ["La", 0.7506, 0.5901, 0.9553], ["La", 0.8152, 0.2694, 0.6248], ["O", 0.6248, 0.6372, 0.1493], ["Y", 0.4751, 0.266, 0.6447], ["La", 0.3437, 0.827, 0.3524], ["O", 0.7903, 0.4249, 0.3257], ["O", 0.7925, 0.5779, 0.7716], ["Y", 0.193, 0.7954, 0.8075], ["O", 0.3562, 0.8911, 0.8057], ["Y", 0.0692, 0.5479, 0.0019], ["Y", 0.971, 0.8304, 0.9936], ["O", 0.4294, 0.4026, 0.5203], ["O", 0.3343, 0.6712, 0.2187], ["O", 0.1066, 0.9278, 0.684], ["Y", 0.1768, 0.5746, 0.2861], ["O", 0.134, 0.2006, 0.9989], ["O", 0.7133, 0.3944, 0.9552], ["Y", 0.1104, 0.3313, 0.5516], ["Y", 0.6392, 0.3253, 0.3855], ["Y", 0.9901, 0.7817, 0.2696], ["O", 0.9734, 0.8885, 0.4298], ["O", 0.161, 0.669, 0.6627], ["O", 0.2988, 0.6762, 0.9284], ["O", 0.6869, 0.4639, 0.5351], ["O", 0.4428, 0.4248, 0.0148], ["Y", 0.1528, 0.3063, 0.8327], ["O", 0.2712, 0.1899, 0.2136], ["Y", 0.9771, 0.0507, 0.7486], ["O", 0.9715, 0.5861, 0.3168], ["La", 0.7731, 0.8243, 0.5196], ["O", 0.3835, 0.1023, 0.6704], ["La", 0.9377, 0.3121, 0.2606], ["Y", 0.6186, 0.0576, 0.4106], ["Y", 0.2644, 0.7908, 0.082], ["Y", 0.8635, 0.5405, 0.4738], ["O", 0.8897, 0.9411, 0.8719], ["Y", 0.0956, 0.7973, 0.5397], ["O", 0.2368, 0.2121, 0.4779], ["O", 0.1052, 0.6882, 0.1313], ["Y", 0.9149, 0.069, 0.4236], ["Y", 0.2294, 0.0645, 0.591], ["Y", 0.4191, 0.0775, 0.1968], ["Y", 0.5767, 0.5908, 0.4357], ["O", 0.565, 0.1475, 0.8195], ["O", 0.7627, 0.1765, 0.3365], ["O", 0.4217, 0.6274, 0.7158], ["O", 0.8588, 0.1975, 0.8074], ["O", 0.4448, 0.1605, 0.0347], ["O", 0.5975, 0.8549, 0.7938], ["O", 0.2805, 0.8968, 0.5224], ["O", 0.2705, 0.9481, 0.1945], ["O", 0.1484, 0.8921, 0.9668], ["O", 0.5264, 0.4555, 0.3067], ["O", 0.3384, 0.2648, 0.8577], ["Y", 0.3062, 0.5506, 0.5775], ["La", 0.7011, 0.0007, 0.8498], ["O", 0.1972, 0.4607, 0.4384], ["O", 0.288, 0.4333, 0.2101], ["Y", 0.6149, 0.5563, 0.7079], ["O", 0.6245, 0.6992, 0.585], ["O", 0.8604, 0.2209, 0.1037], ["O", 0.8509, 0.7343, 0.1178], ["O", 0.2277, 0.4254, 0.6997], ["Y", 0.2952, 0.3023, 0.0621], ["Y", 0.5543, 0.302, 0.929], ["O", 0.1041, 0.1857, 0.6907], ["O", 0.7642, 0.9479, 0.3437], ["O", 0.6873, 0.9567, 0.0488], ["O", 0.001, 0.4314, 0.8582], ["O", 0.9885, 0.9323, 0.1511], ["O", 0.6314, 0.2172, 0.5465], ["O", 0.607, 0.9365, 0.5447], ["O", 0.0236, 0.6846, 0.8815], ["O", 0.496, 0.1933, 0.3319], ["O", 0.5186, 0.9381, 0.2893], ["Y", 0.3388, 0.3208, 0.3616], ["Y", 0.6163, 0.829, 0.1638], ["O", 0.5219, 0.3982, 0.7685], ["O", 0.9156, 0.4706, 0.0894], ["O", 0.8588, 0.0565, 0.6053], ["O", 0.1557, 0.7418, 0.3693], ["Y", 0.3935, 0.0818, 0.857], ["O", 0.7438, 0.6717, 0.3778], ["Y", 0.4553, 0.5392, 0.1599], ["Y", 0.3612, 0.4968, 0.852], ["Y", 0.4724, 0.7604, 0.8935], ["La", 0.4694, 0.8321, 0.6268], ["O", 0.928, 0.6904, 0.5734], ["O", 0.9548, 0.2517, 0.4712], ["O", 0.5739, 0.6058, 0.8927], ["O", 0.9518, 0.4368, 0.6037], ["La", 0.8179, 0.0471, 0.1676], ["O", 0.4602, 0.8289, 0.0642], ["O", 0.2118, 0.4419, 0.9605], ["Y", 0.8787, 0.3192, 0.9524], ["Y", 0.9822, 0.5788, 0.7254], ["O", 0.007, 0.1281, 0.2684]]}, "structure_after_r2scan": {"lattice_angstrom": [[11.426, -0.08, 0.209], [-0.08, 11.533, -0.131], [0.209, -0.131, 12.062]], "sites_fractional": [["Y", 0.8031, 0.579, 0.2177], ["Y", 0.134, 0.0649, 0.1346], ["O", 0.4093, 0.6822, 0.4711], ["La", 0.7391, 0.5819, 0.9599], ["La", 0.7998, 0.269, 0.6299], ["O", 0.6268, 0.6263, 0.1463], ["Y", 0.4473, 0.2798, 0.6365], ["La", 0.3479, 0.8305, 0.3514], ["O", 0.7884, 0.4257, 0.324], ["O", 0.7889, 0.5802, 0.7783], ["Y", 0.1834, 0.7992, 0.8136], ["O", 0.3535, 0.89, 0.8061], ["Y", 0.0725, 0.5532, 0.9982], ["Y", 0.964, 0.835, 0.0009], ["O", 0.4429, 0.4241, 0.5147], ["O", 0.34, 0.675, 0.2191], ["O", 0.1065, 0.929, 0.6868], ["Y", 0.1753, 0.5758, 0.2892], ["O", 0.1474, 0.1905, 0.9885], ["O", 0.7123, 0.3856, 0.958], ["Y", 0.1101, 0.3332, 0.5545], ["Y", 0.6371, 0.3254, 0.3893], ["Y", 0.9919, 0.7877, 0.2762], ["O", 0.9807, 0.8944, 0.4366], ["O", 0.1584, 0.671, 0.6663], ["O", 0.2882, 0.6756, 0.9265], ["O", 0.6949, 0.4613, 0.5368], ["O", 0.4454, 0.4214, 0.0148], ["Y", 0.1585, 0.3056, 0.8308], ["O", 0.2715, 0.1928, 0.2125], ["Y", 0.9694, 0.0536, 0.7428], ["O", 0.9752, 0.5838, 0.315], ["La", 0.7704, 0.8253, 0.5174], ["O", 0.3768, 0.1029, 0.6771], ["La", 0.9409, 0.3134, 0.2604], ["Y", 0.6139, 0.057, 0.4078], ["Y", 0.267, 0.7882, 0.0826], ["Y", 0.8677, 0.5365, 0.4736], ["O", 0.899, 0.9425, 0.8733], ["Y", 0.0964, 0.798, 0.543], ["O", 0.2621, 0.223, 0.494], ["O", 0.1052, 0.6869, 0.1363], ["Y", 0.9176, 0.0735, 0.4241], ["Y", 0.2293, 0.0662, 0.5913], ["Y", 0.4227, 0.0804, 0.1908], ["Y", 0.5697, 0.5836, 0.4414], ["O", 0.5642, 0.1296, 0.8278], ["O", 0.7627, 0.18, 0.336], ["O", 0.4212, 0.6287, 0.7174], ["O", 0.8476, 0.1967, 0.8079], ["O", 0.4373, 0.1591, 0.0299], ["O", 0.6053, 0.8454, 0.7867], ["O", 0.282, 0.8993, 0.5208], ["O", 0.2742, 0.9475, 0.1941], ["O", 0.1504, 0.8954, 0.9779], ["O", 0.5189, 0.4493, 0.3036], ["O", 0.3497, 0.273, 0.8524], ["Y", 0.3047, 0.5558, 0.5824], ["La", 0.7021, 0.9948, 0.862], ["O", 0.1978, 0.4636, 0.4406], ["O", 0.2819, 0.4329, 0.2094], ["Y", 0.6187, 0.5593, 0.7052], ["O", 0.6227, 0.6952, 0.5821], ["O", 0.8756, 0.2169, 0.1021], ["O", 0.8401, 0.7419, 0.1247], ["O", 0.246, 0.4145, 0.6957], ["Y", 0.294, 0.3019, 0.0607], ["Y", 0.552, 0.2958, 0.9168], ["O", 0.1002, 0.1891, 0.6879], ["O", 0.7733, 0.9512, 0.3516], ["O", 0.6962, 0.9542, 0.0519], ["O", 0.0047, 0.4317, 0.8569], ["O", 0.9893, 0.9312, 0.1584], ["O", 0.6162, 0.2174, 0.5431], ["O", 0.5945, 0.9303, 0.529], ["O", 0.018, 0.6893, 0.8865], ["O", 0.4955, 0.1935, 0.3276], ["O", 0.5257, 0.9404, 0.2763], ["Y", 0.343, 0.3281, 0.356], ["Y", 0.6188, 0.821, 0.1543], ["O", 0.5343, 0.3917, 0.758], ["O", 0.9139, 0.4742, 0.0841], ["O", 0.8541, 0.0614, 0.6027], ["O", 0.1555, 0.7462, 0.371], ["Y", 0.3838, 0.0807, 0.8561], ["O", 0.7455, 0.6682, 0.3799], ["Y", 0.4557, 0.5336, 0.1601], ["Y", 0.3703, 0.4963, 0.8553], ["Y", 0.4693, 0.7594, 0.8846], ["La", 0.4627, 0.8309, 0.6271], ["O", 0.9261, 0.6899, 0.5744], ["O", 0.956, 0.2589, 0.4691], ["O", 0.5596, 0.5959, 0.8911], ["O", 0.9508, 0.4386, 0.6097], ["La", 0.8173, 0.0488, 0.1765], ["O", 0.4667, 0.8213, 0.0535], ["O", 0.2133, 0.4388, 0.9591], ["Y", 0.8812, 0.3157, 0.9548], ["Y", 0.9751, 0.5817, 0.7286], ["O", 0.0106, 0.1288, 0.2689]]}, "run_times": ["r²SCAN and HSE06 on the channel's crystal in our DFT code (4 atoms): 11 s on 16 vCPUs (Intel Xeon).", "melt, quench and vibrations of the glass with PET-MAD, 6 runs (100 atoms): 1,432 to 2,539 s each on 4 vCPUs (AMD EPYC).", "r²SCAN relaxation of the glass in our DFT code, 6 runs (100 atoms): 116 to 353 s each on 16 vCPUs (AMD EPYC, Intel Xeon).", "levels of the glass in our DFT code, once with HSE06 and twice with dielectric-dependent PBE0, 6 runs (100 atoms): 245 to 661 s each on 16 vCPUs (AMD EPYC, Intel Xeon).", "melt and quench of the insulator on the channel with PET-MAD, 10 runs (277 atoms): 1,016 to 1,407 s each on 16 vCPUs (AMD EPYC, Intel Xeon).", "r²SCAN relaxation of the stack in our DFT code, 10 runs (367 atoms): 399 to 888 s each on 16 vCPUs (AMD EPYC, Intel Xeon)."]}